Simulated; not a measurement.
{"formula": "MgTi2O5", "space_group": "P2_1", "property": "elastic stiffness", "method": {"name": "r²SCAN, from the stresses under strains of about 1% with the atoms relaxed, at 0 K", "program": "dft", "known_error": "In our tests of r²SCAN on semiconductors and insulators without moments, the bulk modulus was typically 6% from the measured one (167 crystals), and the shear modulus 4%, mostly too high (57)."}, "notes": ["The constants are the independent ones, in Voigt's notation, with x along a and y in the plane of a and b.", "The first three moduli are a polycrystal's, as Hill's means of Reuss's and Voigt's bounds, and they give the sound speeds and the Debye temperature. The hydrostatic bulk modulus is a single crystal's, in the limit of zero pressure. The minimum conductivity is Cahill's estimate of what vibrations alone would carry in the same solid fully disordered, at high temperature, and isn't the crystal's.", "An elastically stable crystal can still have unstable vibrations.", "The remaining notes are on the crystal's structure and ground state.", "In a wide-gap oxide of Ti, V, Nb, Ta, Mo or W, the gap in r²SCAN is typically 0 to 15% below the measured edge of absorption, by our tests."], "values": {"bulk_modulus_GPa": 174, "shear_modulus_GPa": 78.6, "young_modulus_GPa": 205, "poisson_ratio": 0.3, "elastically_stable": true, "elastic_constants_GPa": {"C11": 287, "C12": 91.1, "C13": 159, "C22": 269, "C23": 111, "C33": 302, "C44": 92.9, "C55": 62.9, "C66": 82.5, "C15": -8.1, "C25": 9.3, "C35": 18.0, "C46": 5.1}, "density_g_per_cm3": 3.66, "hydrostatic_bulk_modulus_GPa": 172, "bulk_modulus_bounds_GPa": [172, 176], "shear_modulus_bounds_GPa": [76.5, 80.8], "universal_anisotropy_index": 0.3, "bulk_over_shear_modulus": 2.21, "young_moduli_along_x_y_z_GPa": [193, 222, 193], "linear_compressibilities_along_x_y_z_per_TPa": [1.89, 2.51, 1.43], "longitudinal_sound_speed_km_per_s": 8.72, "transverse_sound_speed_km_per_s": 4.63, "mean_sound_speed_km_per_s": 5.18, "debye_temperature_K": 686, "minimum_lattice_thermal_conductivity_W_per_m_K": 2.0}, "measured": ["Measured on MgTi2O5 (Cmcm): Young's modulus 241 GPa (polycrystal).", "Measured on MgTi2O5 (Cmcm): Young's modulus 250 GPa (298 K).", "Measured on MgTi2O5 (alloy, Cmcm): bulk modulus 158 GPa (high-pressure single-crystal X-ray diffraction).", "Measured on MgTi2O5 (Cmcm): bulk modulus 167 GPa (single crystal, high-pressure single-crystal X-ray diffraction to 8 GPa).", "Measured on MgTi2O5 (karrooite, pseudobrookite type, Cmcm): bulk modulus 165 GPa (ordered cations, isothermal, K' fixed at 4, high-pressure X-ray diffraction).", "Measured on MgTi2O5 (Cmcm): density 3.58 g/cm³."], "structure": {"cell": {"a": 5.215, "b": 9.976, "c": 10.534, "beta": 96.55}, "sites": [["Mg", "2a", 0.0117, 0.0009, 0.3967], ["Mg", "2a", 0.2316, 0.817, 0.9525], ["Mg", "2a", 0.3398, 1, 0.7331], ["Ti", "2a", 0.1024, 0.3174, 0.3765], ["Ti", "2a", 0.1094, 0.6823, 0.3776], ["Ti", "2a", 0.2237, 0.1882, 0.9571], ["Ti", "2a", 0.3194, 0.4984, 0.9359], ["Ti", "2a", 0.4449, 0.3125, 0.711], ["Ti", "2a", 0.4452, 0.6927, 0.7101], ["O", "2a", 0.0289, 0.0034, 0.5911], ["O", "2a", 0.0713, 0.6267, 0.9827], ["O", "2a", 0.0979, 0.3662, 0.9835], ["O", "2a", 0.1387, 0.1807, 0.7741], ["O", "2a", 0.1482, 0.8183, 0.7633], ["O", "2a", 0.1795, 0.3147, 0.5664], ["O", "2a", 0.1919, 0.6857, 0.5622], ["O", "2a", 0.2603, 0.1397, 0.3515], ["O", "2a", 0.2624, 0.8644, 0.3486], ["O", "2a", 0.2878, 0.5032, 0.7497], ["O", "2a", 0.4044, 0.3659, 0.3159], ["O", "2a", 0.4051, 0.0079, 0.9306], ["O", "2a", 0.4137, 0.6377, 0.3186], ["O", "2a", 0.4787, 0.1816, 0.1059], ["O", "2a", 0.4902, 0.8202, 0.1088]], "relaxed_in": "r²SCAN", "starting_structure": "a calculated one from the Materials Project"}, "ground_state": {"method": "r²SCAN", "program": "dft", "energy_above_hull_meV_per_atom": 0, "magnetic_order": "none"}, "run_times": {"this_property": ["r²SCAN relaxation in a fixed cell for the elastic constants, 9 runs (48 atoms, 45 k-points): from 64 s to 3.5 min (both of those: 5 steps) on 16 vCPUs, summing to 18 min."]}}